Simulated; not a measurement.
{"what": "Modifying a surface, as before an etch: added HF, on a rearranged form of α-cristobalite SiO₂(101) with NH₂", "coverage": "8 HF molecules in the cell, which is 4.9 per nm², or 2 for each (1×1) cell of the unreconstructed face", "series": "The coverage changes, through 1, 2, 4, 6 and 8 in the cell.", "method": "Plane-wave PAW DFT in our DFT code, with a smooth cutoff centred on 570 eV, a Γ-centred 2×2 mesh, a dipole correction, and Gaussian smearing of 0.02 eV, extrapolated to zero. Slabs and gases were relaxed in r²SCAN+rVV10. RPBE, rev-vdW-DF2 and HSE06 are single points on the r²SCAN+rVV10 structures and lattice, and of those only rev-vdW-DF2 has dispersion. The cell keeps the untreated lattice, so a modified layer can be strained. Energies have no zero-point, thermal or spin–orbit terms, and none is a barrier. Each slab's energy had a search for lower electronic states, spin-polarised ones included (a lighter one in HSE06). Each gas is the lowest of a few shapes, in each functional's own lowest spin, which needn't be the measured ground state.", "starting_surface": "H₂₄N₈O₅₆Si₃₂, over 163.2 Å². The slab was cut from the bulk crystal, with two sheets of tetrahedra. Its lowest layers are held at the bulk's places, and their cut bonds are capped with H. Its top was annealed with the learned potential PET-MAD-S 1.6, and r²SCAN+rVV10 then chose among several forms. Its top sheet keeps the crystal's tilts. In r²SCAN+rVV10 another pattern of tilts is lower, by 9 meV for each NH₂. All that, and any count in its name, describes the surface as it was first made. A further search with nothing added, on learned potentials and then in DFT, found a rearranged form, which is the start here. Its energy against the first, in eV a cell, is -0.12 in r²SCAN+rVV10, +0.04 in RPBE and -0.10 in rev-vdW-DF2. Back bonds broken: none. New ones: none. A real surface needn't have this form.", "search": "Basin hopping with short anneals, on the learned potentials PET-MAD-XS and PET-MAD-S (1.6), which have no spin, tried 23,606 structures, with the added atoms on the surface, in its bonds and beneath it. The lowest from a search that began on the surface as it was first made was a start and a candidate too. The lowest structures at a neighbouring coverage (after a further search) and with other added elements were also tried here, first on a learned potential. The structure shown was missed by this coverage's own search, and found by a further search from a neighbouring coverage's lowest. The surface's own atoms could move, but none was added or lost. A structure didn't count if a molecule had come off (but for a hydride that hydrogen bonds hold), if two like added atoms had bonded, if one lay among the held atoms, or if it stood over 6 Å above the starting top. DFT calculated 22 of them and relaxed 13, with PET-MAD-S choosing the optimiser's steps. The lowest in this cell needn't be the real surface's form, nor one that it can reach.", "known_errors": "This surface's values haven't been checked against measurements. On elemental metals, r²SCAN+rVV10 overbound 14 measured adatoms by a mean 12% of their bonds (0.41 eV), and RPBE erred by 5%. Against nine measured enthalpies of reactions among main-group gases, the bare electronic energies were off by a mean 2% (0.16 eV) in r²SCAN+rVV10, 8% in RPBE, 5% in rev-vdW-DF2 and 2% in HSE06. Against four of tungsten's fluorides, which also lack spin–orbit coupling, r²SCAN+rVV10 overbound by a mean 7% (0.9 eV). Removal energies haven't been checked against measurements, and aren't etch rates. They can jump by several eV between coverages, with how well the hole heals. Of about 1,600 whose remaining atoms another calculation also reached, a fifth were over 10% lower with the rest in its lowest known form. RPBE's removal energies can be far below the others'. In one test each on Si, TiN and HfO₂, relaxing the slabs in RPBE at its own volume raised them by 1, 5 and 19% (up to 0.65 eV), which closed under a fifth of that difference. A second search, twice as hard and from another seed, ended over 0.05 eV a cell above or below the first in 3 of 78 plain overlayers, and in 33 of 76 rebuilt layers. Those 33 differed by a median 3% of the mean reaction energy (0.04 eV), and four by over 10%. On the same structures and one k-point, VASP differed from our DFT code by a mean 0.7% in both 173 reaction energies (0.01 eV) and 100 removal energies (0.03 eV).", "lowest_structure_in_r²SCAN+rVV10": "The added atoms lie on the surface, and break none of its back bonds. Still whole: 0 of the 8 HF. Formed, and still on the surface: 6 NH₃ and 1 NH₄⁺.", "reaction_energies_eV (negative is downhill)": [{"reaction": "HF(g) → HF(surface, split or whole)", "mean_from_the_starting_surface": {"r²SCAN+rVV10": -1.26, "RPBE": -1.01, "rev-vdW-DF2": -1.14, "HSE06": -1.11}, "methods_on_its_sign": "they agree", "mean_from_6_to_8_in_the_cell": {"r²SCAN+rVV10": -1.23, "RPBE": -1.27, "rev-vdW-DF2": -1.16, "HSE06": -1.23}}], "taking_off_an_atom": {"about": "The energy to take one atom of the surface into the gas, alone or with ligands from within 5 Å. PET-MAD-S ranked up to 12 unlike atoms that have enough within that reach, mostly with only their own and the nearest others, and DFT relaxed what the easiest of those left behind. That had no further search, so each value is an upper bound on its reaction's energy in this cell. A lone atom was taken from a modified site. Bonds and moves are net changes, since a like atom can drop into the hole. Only these products were tried.", "from_this_surface": [{"leaves_as": "SiF₄(g)", "its_unpaired_electrons_in_r²SCAN+rVV10": 0, "energy_eV": {"r²SCAN+rVV10": 4.22, "RPBE": 3.27, "rev-vdW-DF2": 3.79, "HSE06": 3.81}, "methods_on_the_sign": "they agree", "bonds_cut": {"Si–O": 3, "Si–F": 2}, "net_bonds_gained_by_the_rest": {"O–H": 1, "Si–O": 1, "Si–N": 1, "N–H": -1}, "its_ligands": "It had 2 of its 4 ligands, and took 2 from other atoms.", "atoms_tried": 4, "largest_move_of_the_rest_Å": 4.57}, {"leaves_as": "H₂O(g)", "its_unpaired_electrons_in_r²SCAN+rVV10": 0, "energy_eV": {"r²SCAN+rVV10": 1.44, "RPBE": 1.22, "rev-vdW-DF2": 1.34, "HSE06": 1.31}, "methods_on_the_sign": "they agree", "bonds_cut": {"Si–O": 2, "N–H": 2}, "net_bonds_gained_by_the_rest": {"Si–N": 2}, "its_ligands": "It had none of its 2 ligands, and took 2 from other atoms.", "atoms_tried": 12, "largest_move_of_the_rest_Å": 3.17}]}, "the_modified_layer": {"about": "All in r²SCAN+rVV10, as means over each group. For the surface's own atoms, two numbers are the values before and after the modification. Bonds are judged by distance. A back bond joins two of the starting surface's atoms, other than H and terminal groups, and counts as broken once it's 25% longer or another atom has gone into it. ICOHP (more negative for a stronger covalent bond, and not a bond energy) and the bond order ICOBI come from our DFT code's own, still provisional projection, and compare only between bonds of the same elements. Bader's charges are left out where their basins are in doubt. Löwdin's depend on the projection, and show only trends.", "added_atoms": [{"atoms": "8 F, bonded to 1 Si", "height_over_those_Å": 1.4, "Bader_charge_e": -0.87, "Löwdin_charge_e": -0.49, "F–Si": {"length_Å": 1.608, "range_Å": [1.58, 1.73], "ICOHP_eV": -8.59, "ICOBI": 0.63}}, {"atoms": "8 H, bonded to 1 N", "height_over_those_Å": 0.4, "Bader_charge_e": 0.4, "Löwdin_charge_e": 0.33, "H–N": {"length_Å": 1.024, "ICOHP_eV": -8.77, "ICOBI": 0.85}}], "lowest_and_highest_added_atom_over_the_starting_top_Å": [-1.41, 4.01], "mean_distance_to_the_nearest_like_added_atom_Å": {"F": 3.39, "H": 2.59}, "the_surface's_atoms": [{"atoms": "1 N, bonded to 1 H of the added atoms", "rise_Å": 1.04, "Bader_charge_e": [-1.61, -1.13], "change_of_Löwdin_charge_e": 0.14}, {"atoms": "5 lifted N, bonded to 1 H of the added atoms", "rise_Å": 2.29, "Bader_charge_e": [-1.6, -1.1], "change_of_Löwdin_charge_e": 0.12}, {"atoms": "1 lifted N, bonded to 2 H of the added atoms", "rise_Å": 1.97, "Bader_charge_e": [-1.61, -1.21], "change_of_Löwdin_charge_e": 0.33}, {"atoms": "6 Si, bonded to 1 F of the added atoms", "rise_Å": -0.06, "Bader_charge_e": [3.33, 3.37], "change_of_Löwdin_charge_e": 0.13, "back_bonds_an_atom": {"before": 3.0, "kept": 3.0}, "kept_back_bonds": {"to": "O", "length_Å": [1.622, 1.606], "ICOHP_eV": [-8.89, -9.22], "ICOBI": [0.746, 0.776]}}, {"atoms": "1 Si, bonded to 2 F of the added atoms", "rise_Å": 0.27, "Bader_charge_e": [3.33, 3.39], "change_of_Löwdin_charge_e": 0.1, "back_bonds_an_atom": {"before": 3.0, "kept": 3.0}, "kept_back_bonds": {"to": "O", "length_Å": [1.623, 1.68], "ICOHP_eV": [-8.87, -8.11], "ICOBI": [0.744, 0.652]}}], "broken_back_bonds_in_the_cell": 0, "held_by_hydrogen_bonds_alone": {"NH₄⁺": 1, "NH₃": 6}}, "levels_eV": {"about": "The edges are the highest filled and lowest empty levels on the mesh, from the vacuum over the top face. The whole slab's are often states of its untreated back, so the upper half's take only levels with a third or more of their weight above about the starting slab's middle, and can jump by 1 eV or more as a level crosses that share. They are a thin slab's, which may be surface states, and aren't the bulk's ionisation energy or electron affinity.", "edges": {"r²SCAN+rVV10": {"before": {"whole_slab": [-5.96, -0.47], "upper_half": [-5.96, -0.47]}, "after": {"whole_slab": [-6.09, -1.17], "upper_half": [-6.09, -1.17]}}, "HSE06": {"before": {"whole_slab": [-6.72, -0.58], "upper_half": [-6.72, -0.58]}, "after": {"whole_slab": [-6.9, -1.02], "upper_half": [-6.9, -1.02]}}}, "rise_of_the_vacuum_level_over_the_held_atoms'_potential": {"r²SCAN+rVV10": 1.16, "RPBE": 1.1, "rev-vdW-DF2": 1.14, "HSE06": 1.2}}, "other_structures": {"others_that_r²SCAN+rVV10_relaxed_to_within_0.01_to_0.2_eV_a_cell": 9, "some_with_other_sites_or_bonds (which needn't be the next lowest)": [{"r²SCAN+rVV10_energy_above_this_one_eV_a_cell": 0.73, "added_atoms": "8 H bonded to 1 N; 7 F bonded to 1 Si; 1 F bonded to 1 Si, with at least one of those over 0.6 Å above it. Broken bonds of the surface's own: 0."}]}, "structure": {"about": "Relaxed in r²SCAN+rVV10, in Cartesian Å, and without its 56 deepest atoms.", "cell": [[12.857, 0.0, 0.0], [-2.052, 12.692, 0.0], [0.0, 0.0, 29.0]], "added": ["H 3.21 4.60 15.14", "H 4.73 4.15 13.10", "H 7.59 6.81 12.63", "H 10.42 2.44 12.55", "H 5.90 5.02 12.17", "H 0.29 3.56 12.14", "H 1.84 6.89 11.68", "H 8.00 2.16 11.31", "F 3.25 3.75 10.44", "F 8.73 8.51 10.24", "F -0.38 5.33 10.24", "F 4.94 11.67 10.23", "F 3.38 1.48 10.08", "F 5.11 7.85 9.78", "F 12.52 1.54 9.74", "F 8.79 4.72 9.73"], "others": ["N 3.26 4.48 14.14", "H 2.50 3.87 13.85", "H 3.06 5.38 13.70", "N 1.08 2.98 12.42", "H 0.75 2.03 12.38", "N 5.32 4.15 12.23", "H 5.94 3.32 12.11", "N 7.04 6.44 11.85", "N 2.78 6.51 11.73", "H 1.77 3.08 11.68", "N 10.10 2.63 11.61", "H 6.79 1.08 11.52", "H 10.11 3.64 11.50", "H 4.65 4.13 11.45", "H 6.56 7.24 11.45", "H 3.39 7.21 11.32", "N 6.98 2.05 11.29", "H 7.72 6.15 11.15", "H 2.79 5.71 11.10", "H 10.81 2.27 10.98", "H 1.57 10.55 10.73", "H 6.68 2.17 10.33", "H 1.32 12.11 10.17", "N 1.43 11.14 9.94", "Si 3.49 2.75 9.06", "O 4.96 3.50 8.85", "O 1.10 6.86 8.83", "O 10.25 9.99 8.82", "O 8.53 0.44 8.81", "Si 8.94 9.07 8.78", "Si -0.18 5.89 8.77", "Si 5.14 12.22 8.77", "O 2.16 3.47 8.40", "O 11.36 6.74 8.39", "O 7.63 9.91 8.38", "Si 1.34 10.58 8.36", "O 5.93 0.41 8.35", "Si 5.06 7.28 8.30", "O 5.91 5.92 8.29", "O 9.67 2.78 8.28", "Si 12.49 0.96 8.26", "Si 8.80 4.13 8.26", "O 2.22 9.21 8.24", "O -1.51 12.33 8.23", "O 3.54 6.98 7.89", "O 10.98 0.56 7.89", "O -0.15 10.12 7.85", "Si 9.51 1.23 7.82", "Si 2.07 7.66 7.82", "Si 5.80 4.36 7.81", "Si -1.62 10.77 7.80", "O 7.31 3.78 7.79", "O 9.08 7.82 7.77", "O 5.32 10.97 7.77", "O -0.04 4.67 7.74", "O 3.70 1.68 7.72", "O 1.85 11.72 7.34", "O 5.72 8.39 7.34", "Si 6.40 9.85 7.33", "Si 4.66 0.47 7.32", "Si 10.16 6.69 7.32", "Si 1.01 3.49 7.32", "O 9.46 5.24 7.30", "O 0.19 2.09 7.26"]}, "run_times": ["r²SCAN+rVV10 relaxation of the starting surface in our DFT code, with other functionals' single points, 2 runs (120 atoms): 847 to 1,599 s each on 16 vCPUs (AMD EPYC 9755, Intel Xeon).", "r²SCAN+rVV10 relaxations of a gas in our DFT code, with other functionals' single points, 3 runs (2 to 5 atoms): 69 to 1,851 s each on 8 vCPUs (AMD EPYC).", "relaxations with the treatment undone, on the learned potential PET-MAD-S (1.6): 53 s on 16 vCPUs (AMD EPYC 9755).", "HSE06 single points in our DFT code, from r²SCAN+rVV10's states, 2 runs (120 to 136 atoms): 45 to 85 s each on one H100.", "basin hopping on the learned potentials PET-MAD-XS and PET-MAD-S (1.6), 5 runs (136 atoms): 3,956 to 5,869 s each on 16 vCPUs (AMD EPYC, Intel Xeon).", "r²SCAN+rVV10 relaxations of a coverage's candidates in our DFT code, with other functionals' single points, 2 runs (136 atoms): 1,960 to 6,329 s each on 16 vCPUs (Intel Xeon, Intel Xeon 6975P-C).", "relaxations with a learned potential, and not DFT, 3 runs (136 atoms): 1 to 4 s each on one shared H100.", "r²SCAN+rVV10 relaxations of the surfaces that products leave behind, in our DFT code, with other functionals' single points (131 atoms): 1,715 s on 16 vCPUs (Intel Xeon 6975P-C)."]}